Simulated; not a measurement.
{"formula": "FeOsZn", "space_group": "P4/nmm", "property": "magnetic ground state among collinear orders", "method": {"name": "r²SCAN", "program": "dft", "known_error": "On metals of V to Ni other than oxides and halides in our tests, it told rightly whether a magnet has a net moment or is an antiferromagnet in 82 of 96, made strong magnets' net moments 14% too large on average, and gave moments to 13 of 22 that have no magnetic order."}, "notes": ["The moments are spins alone, and a site's is that within a sphere whose radius is about 0.4 of its atom's shortest bond.", "The values with spin–orbit coupling rest on a further run, with no atom moved and the spins started along c. All the others leave it out.", "r²SCAN puts the magnetic metals Cr, Fe and Co too low in energy beside many of their compounds, so one that has been made can seem unstable, most of all where that element is among its competing phases.", "r²SCAN can give a metal moments that are too large, or that the real one lacks, and can choose the wrong order."], "caution": "Some of these results are doubtful; see the notes after them.", "values": {"magnetic_order": "antiferromagnetic", "kind_of_order_is_decided_in_this_method": true, "net_moment_μB_per_formula_unit": 0.0, "site_moments_μB": {"Fe": [2.95, -2.95], "Zn": [0.05, -0.05]}, "with_spin_orbit": {"sizes_of_spin_moments_μB": {"Fe": 2.94}}, "without_it_on_the_same_k_points": {"sizes_of_spin_moments_μB": {"Fe": 2.95}}, "list_of_orders": [{"order": "the ground state's order (spins opposed in none of the Fe–Fe pairs at 2.69 Å, none at 5.83 Å, all at 5.98 Å and none at 6.01 Å)", "energy_meV_per_magnetic_atom": -28}, {"order": "spins opposed in none of the Fe–Fe pairs at 2.69 Å, all at 5.83 Å, all at 5.98 Å and none at 6.01 Å", "energy_meV_per_magnetic_atom": -16.0}, {"order": "parallel spins", "energy_meV_per_magnetic_atom": 0}, {"order": "spins opposed in none of the Fe–Fe pairs at 2.69 Å, all at 5.83 Å, none at 5.98 Å and none at 6.01 Å", "energy_meV_per_magnetic_atom": 9.8}, {"order": "spins opposed in all of the Fe–Fe pairs at 2.69 Å, half at 5.83 Å, half at 5.98 Å and all at 6.01 Å", "energy_meV_per_magnetic_atom": 131}]}, "structure": {"origin_choice": 2, "cell": {"a": 2.69, "c": 11.146}, "sites": [["Fe", "2c", 0.25, 0.25, 0.2529], ["Os", "2c", 0.25, 0.25, 0.9193], ["Zn", "2c", 0.25, 0.25, 0.5858]], "relaxed_in": "r²SCAN", "starting_structure": "a calculated one from the Alexandria database"}, "ground_state": {"method": "r²SCAN", "program": "dft", "energy_above_hull_meV_per_atom": 122}, "notes_on_the_results": {"notes": ["By their coarse meshes of k-points, the list's energies can be several meV off.", "Spins are parallel out to 5.83 Å, and opposed in all of the Fe–Fe pairs at 5.95 Å and in none at 6.01 Å. The spins form (001) layers 5.6 Å apart, two up and two down.", "This is the lowest state found from nine collinear starts. The list's distances and energies, per Fe, are from rougher runs with fewer k-points, on the structure relaxed from parallel spins. With the two compared states relaxed and with the full k-points, this state lies 29 meV per Fe below parallel spins. The list leaves out further states, from +31 up."]}}